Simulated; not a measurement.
{"formula": "Li2NiSn3O8", "space_group": "R-3m", "property": "band gap", "method": {"name": "HSE06, without phonons or spin–orbit coupling, but for the values that name the coupling", "program": "dft", "known_error": "In our tests on 44 magnetic insulators of 3d metals, HSE06 missed the measured gap, mostly an edge of absorption, by 0.7 eV on average, and was usually too wide."}, "notes": ["Whether the gap is direct is judged in the zone of the magnetic cell, which is twice as large as the crystal's primitive cell and folds its bands.", "Excitations within a partly filled d shell can absorb light far below this gap.", "That is with the moments along c, and is only an estimate, since a magnet's band edges may be other states in the two methods.", "The remaining notes are on the crystal's structure and ground state.", "r²SCAN+U can choose the wrong magnetic order, or give one to a crystal that really has none."], "structure": {"cell": {"a": 6.242, "c": 14.725}, "sites": [["Li", "6c", 0, 0, 0.3807], ["Ni", "3a", 0, 0, 0], ["Sn", "9d", 0.5, 0, 0.5], ["O", "6c", 0, 0, 0.2428], ["O", "18h", 0.1512, 0.8488, 0.0895]], "relaxed_in": "r²SCAN+U (U = 2.4 eV on Ni)", "starting_structure": "a calculated one, made by putting other elements into a structure from the Materials Project or the Crystallography Open Database and relaxing it with the learned potential PET-OMat"}, "values": {"band_gap_eV": 3.54, "gap_type": "direct", "least_direct_gap_eV": 3.54, "band_gap_with_spin_orbit_eV": 3.54, "sizes_of_the_largest_moments_within_atomic_spheres_μB": {"Ni": 1.71}}, "ground_state": {"method": "r²SCAN+U", "program": "dft", "energy_above_hull_meV_per_atom": 9, "band_gap_eV": 2.54, "band_gap_with_spin_orbit_eV": 2.54, "magnetic_order": "antiferromagnetic"}, "notes_on_the_results": {"notes": ["Spin–orbit coupling doesn't change the gap in r²SCAN+U on this structure, and so is taken not to change HSE06's."]}, "run_times": {"this_property": ["HSE06 single point with band energies (28 atoms, 25 k-points, bands at 4 k-points, spin-polarised): 58 s on 16 vCPUs (Intel Xeon)."]}}